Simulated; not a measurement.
{"series": "Substitutional Mn at the perfect screw dislocation (glide set) in diamond-cubic elements", "what_changes": "the host", "about": "These values are gathered from the members' own records, and the series may have further members that aren't given here. A pair of members is compared in the methods that have both. The methods disagree on it if two put it in opposite orders, each by more than any stated margin, and it's otherwise too close to tell if one is within that margin. Signs are counted likewise. A percentage is null where the mean size is within the margin. Agreement between methods doesn't show that they're right.", "quantities": [{"quantity": "the binding energy at the best place found, with the Fermi level at mid-gap unless a note says otherwise, in eV (positive for attraction)", "methods_and_checks": ["Plane-wave PAW DFT, on periodic arrays of dislocations 1 to 4 nm apart. r²SCAN relaxed the structures, and the other methods are single points. This kind of calculation missed its small check against measurements. In Si, r²SCAN binds neutral O 44% and neutral B 90% more strongly than measured, and neutral Au 53% more weakly, though measurements average over sites. A weaker check of sites, mostly against images of nitride alloys, passed with 9 of 10: in eight cases in GaN, AlN and diamond (four from one experiment) r²SCAN puts the solute on the observed side of the core, as its size alone would, and in GaN it picks the dislocation that gathers more Al, but not the one that gathers more Mg. Binding energies in other hosts, and the charge levels, are unchecked."], "members": [{"member": "Si", "r²SCAN": 1.38, "HSE06": 1.53, "dielectric-dependent r²SCAN hybrid": 1.46}, {"member": "Ge", "note": "Its charge is −1 at the core and −2 in the perfect crystal. Its Fermi level is 48% of the way up the gap. In r²SCAN the clean cell would itself take up charge at that Fermi level, so the neutral line isn't the true reference there. Its record lists other doubts.", "r²SCAN": 1.14, "HSE06": 1.1, "dielectric-dependent r²SCAN hybrid": 1.12}], "agreement": {"margin": 0.03, "all methods": {"on_each_member's_sign": {"agree": 2, "disagree": 0}, "on_each_pair's_order": {"agree": 1, "disagree": 0}}, "HSE06 against r²SCAN": {"on_each_member's_sign": {"agree": 2, "disagree": 0}, "on_each_pair's_order": {"agree": 1, "disagree": 0}, "mean_difference": 0.055, "mean_absolute_difference_as_percent_of_the_mean_size": 7.5, "mean_absolute_difference_in_changes_between_members_as_percent_of_their_mean_size": 79.2}, "dielectric-dependent r²SCAN hybrid against r²SCAN": {"on_each_member's_sign": {"agree": 2, "disagree": 0}, "on_each_pair's_order": {"agree": 1, "disagree": 0}, "mean_difference": 0.03, "mean_absolute_difference_as_percent_of_the_mean_size": 4.0, "mean_absolute_difference_in_changes_between_members_as_percent_of_their_mean_size": 41.7}}}]}